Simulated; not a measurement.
{"formula": "Ag3NpSe4", "space_group": "C2/m", "property": "Mössbauer parameters", "of": {"nucleus": "237Np"}, "method": {"name": "r²SCAN", "program": "dft", "known_error": "In our tests its isomer shifts missed 6 measured ones by 6 mm/s on average, of a range of 92."}, "notes": ["The parameters are for atoms at rest. They are calculated with harder PAW data than usual. Velocities are for the γ ray of 59.54 keV. The coupling is eQVzz, for the ground level's tabulated quadrupole moment Q of +3886 mb (Stone, IAEA, INDC(NDS)-0833, 2021).", "The isomer shift is against NpAl₂, from the density at the nucleus by a straight line that is fitted to the measured shifts of 6 sites. So few sites, of which only one is in a metal, make the known error itself unsure. The one of Np(VI) was missed by 16 mm/s when it was left out of the fit. We haven't compared this nucleus's calculated couplings with measured ones.", "Spin–orbit coupling is left out, which can move the gradients at and beside Np. In our tests it moved some heavy elements' by next to nothing, and Bi's in Bi₂Se₃ by over half.", "The gradients are those of the magnetic state, whose order, uneven filling of the orbitals or slight distortion can give a site a gradient or an asymmetry that the structure's symmetry forbids.", "The remaining notes are on the crystal's structure and ground state.", "A partly filled 5f shell has several states in r²SCAN, and a calculation can end in one that is up to 0.1 eV per atom above the lowest, with another gap and another ranking of the magnetic orders.", "The ground state's moments on neptunium are the spins alone, without the orbital moments that spin–orbit coupling brings. The real moments on neptunium, and their order, may be quite different, or they may vanish.", "r²SCAN puts the filled 5f levels of neptunium too high and the empty ones too low, which can close a gap, and then makes its magnetic order unreliable.", "r²SCAN can give a metal moments that are too large, or that the real one lacks, and can choose the wrong order."], "caution": "The crystal's structure or ground state is in some doubt; see the notes after the results.", "structure": {"cell": {"a": 11.101, "b": 7.935, "c": 4.197, "beta": 94.63}, "sites": [["Ag", "2a", 0, 0, 0], ["Ag", "4f", 0.25, 0.25, 0.5], ["Np", "2b", 0, 0.5, 0], ["Se", "4h", 0, 0.2532, 0.5], ["Se", "4i", 0.2471, 0, 0.9233]], "relaxed_in": "r²SCAN", "starting_structure": "a calculated one from the Alexandria database"}, "values": {"sites": {"Np": {"isomer_shift_mm_per_s": 2, "quadrupole_coupling_mm_per_s": null}}}, "ground_state": {"method": "r²SCAN", "program": "dft", "energy_above_hull_meV_per_atom": 41, "magnetic_order": "ferromagnetic", "kind_of_order_is_decided_in_this_method": false}, "notes_on_the_results": {"notes": ["At Np the calculation gives a quadrupole coupling eQVzz of +14.60 mm/s, from Vzz = +7.46 along b and η = 0.53, with Vzz in 10²¹ V/m².", "No quadrupole coupling is given as a value, since the f shell may be partly filled, and this calculation can't be relied on for which of its orbitals are filled.", "No hyperfine field is given, since at Np it usually comes mostly from the 5f electrons' orbital moment, which needs spin–orbit coupling.", "The remaining notes are on the crystal's structure and ground state.", "The magnetic order is undecided, since the lowest states are too close to rank with confidence."]}, "run_times": {"this_property": ["r²SCAN single point with electric field gradients (16 atoms, 512 k-points, spin-polarised, 800 eV cutoff): 74 min on 32 vCPUs (Intel Xeon).", "r²SCAN single point with electric field gradients (16 atoms, 280 k-points, spin-polarised, 800 eV cutoff): 3.3 h on 16 vCPUs (Intel Xeon).", "r²SCAN single point with electric field gradients, with its SCF unconverged (16 atoms, 280 k-points, spin-polarised, 800 eV cutoff): 2.2 h on 16 vCPUs (Intel Xeon).", "Together these used 128 vCPU-hours."]}}